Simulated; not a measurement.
{"subject": "Diffusion of one Ti adatom on Au(100)", "series": ["Adatoms on Au(100), in which the adatom changes", "Ti adatoms on metals' fcc (100) faces, in which the substrate's metal changes"], "substrate": "The cell has Au₈₀ and one adatom, in 11.60 × 11.60 Å at 90°, and is 23.7 Å high. It was cut from the fcc crystal (a = 4.101 Å in r²SCAN+rVV10), with close-packed rows along x, and its lowest 32 atoms are held. The clean slab was relaxed in each semilocal method, also from one random shake, which found nothing lower by over 0.02 eV. No other reconstruction was tried, whatever the real face does.", "method": {"r²SCAN+rVV10": "Plane-wave PAW in the DFT code, with a cutoff of 450 eV (the middle of a smooth one), 3 × 3 k-points centred on Γ, Gaussian smearing of 0.15 eV extrapolated to zero, and a dipole correction. Spin is collinear, with a free moment. Each site and saddle is converged to 0.03 eV/Å on DFT's own forces, and each saddle's DFT curvature along its path is negative or nearly zero, unless a doubt says otherwise. Forces had an SCF tolerance of 1e-6 eV an atom, which is looser than the default. Each energy had the default, and the program's search for lower electronic states.", "PBEsol": "Converged in the same way at its own lattice constant (-0.4%), with a cutoff of 420 eV. Its points began at r²SCAN+rVV10's, and it had no search of its own for other sites or paths.", "RPBE": "Converged in the same way at its own lattice constant (+2.4%), with a cutoff of 420 eV. Its points began at r²SCAN+rVV10's, and it had no search of its own for other sites or paths.", "search": "The learned potential PET-MAD-S v1.6.0 and then PET-OMat-S v1.0.0, corrected to this case's 17 r²SCAN+rVV10 points, proposed the structures. From 5 unlike places it found 1 site and traced 1 path between sites, and 2 exchanges with one surface atom, of which DFT followed the lowest if it came within about 0.6 eV of the hops. Every energy here is DFT's, but which sites a saddle joins, and the stability of each point in other directions, rest on that corrected potential.", "left_out": "The energies have no zero-point or thermal part, and no spin–orbit coupling. The cell is neutral, and the surface has no defects but those named."}, "known_errors": ["Against 87 measured barriers on flat faces, mostly of metals, r²SCAN+rVV10's median error is 26% (0.08 eV), more often too high than too low, which misses our mark of 20%. Between cases that share an adatom or a substrate and differ by over 0.1 eV, it has the right order in 169 of 186 pairs, with a mean error of 47% of the mean difference. The measurements have errors too, and those of different laboratories sometimes differ severalfold. On the 67 that all three have, the median errors are 25% in r²SCAN+rVV10, 26% in PBEsol and 19% in RPBE.", "Against 26 measured adsorption energies of metal atoms, nearly all on metals, r²SCAN+rVV10's median error is 26% (0.53 eV; always guessing the measured median gives 15%), and it binds too strongly in 21. That misses our mark of 10%.", "A harder search from other starts, begun on another potential, was made for 24 random cases of this sort. It changed none of 31 barriers by over 0.03 eV, and 2 more had a value in only one of the searches. Rearranged structures are only met by chance, and it met one over 0.1 eV below the usual search's lowest in 1 of those cases. In one its lowest site was 1.6 eV (20%) higher.", "In 15 random cases on flat metals, two more layers with a finer k-mesh and more vacuum changed barriers by a mean of 0.01 eV (2% of their mean size) and at most 0.03 eV, and adsorption energies by a mean of 0.04 eV (1% or less of their mean size) and at most 0.14 eV. In 1 case the larger cell gave no barrier. In one more the two cells' lowest sites were unlike structures, 2.8 eV apart.", "In 11 random cases on flat metals, a wider cell changed barriers by a mean of 0.01 eV (3% of their mean size) and at most 0.07 eV, and adsorption energies by a mean of 0.04 eV (1% of their mean size) and at most 0.11 eV. In one more the two cells' lowest sites were unlike structures, 1.1 eV apart."], "meanings": "An adsorption energy is from the clean slab and the free atom, and is negative where the atom binds. A barrier for hopping is the highest saddle on the lowest route that was found from the adatom's lowest site to a copy of it, less that site's energy. A structure counts as rearranged, and not as a site, if an atom of the slab has left its place, or if the adatom lies over 2 Å below where it would touch the slab from above (by covalent radii). In an exchange the adatom takes a surface atom's place, and that atom becomes the adatom. Its barrier also counts from the lowest site.", "doubts": ["Some of these results are doubtful; see the notes after them."], "energies_eV": {"barrier for hopping, in the easiest direction": {"r²SCAN+rVV10": 1.076, "PBEsol": 1.237, "RPBE": 1.114}, "barrier for exchange with a surface atom": {"r²SCAN+rVV10": 0.146, "PBEsol": 0.114, "RPBE": 0.026}, "adsorption energy": {"r²SCAN+rVV10": -4.454, "PBEsol": -5.167, "RPBE": -4.116}, "adsorption energy in the rearranged structure": {"r²SCAN+rVV10": -5.157}}, "agreement_between_methods": ["The barrier for hopping spans 0.161 eV among these 3 methods, or 14% of their mean size.", "The adsorption energy spans 1.051 eV among these 3 methods, or 23% of their mean size.", "Of the easiest hop and exchange, exchange is lower in r²SCAN+rVV10, PBEsol and RPBE.", "They agree on the sign of each energy that more than one of them gives."], "rates_per_second": {"about": "At 25, 100, 250 and 400 °C, for crossing one copy of that saddle from the site that its barrier counts from, by transition-state theory with no tunnelling or recrossing. Every method takes r²SCAN+rVV10's prefactors, which treat the adatom alone, on a held slab, as a quantum harmonic oscillator. The prefactors haven't been checked against measurements, and an error of 0.1 eV in a barrier changes a rate 49-fold at 25 °C and 5.6-fold at 400 °C.", "hopping, in the easiest direction": {"prefactor": "5.1e12, 5.1e12, 5.0e12, 5.0e12 (from vibrations of 5.0, 5.6 and 5.6 THz at the site, and 5.6 and 5.7 THz across the saddle)", "r²SCAN+rVV10": "3.3e-6, 1.5e-2, 2.2e2, 4.4e4", "PBEsol": "6.3e-9, 1.0e-4, 6.1e0, 2.7e3", "RPBE": "7.6e-7, 4.6e-3, 9.3e1, 2.3e4", "fastest_over_slowest": "5.3e2, 1.5e2, 36, 16"}, "exchange with a surface atom": {"prefactor": "5.1e12, 5.1e12, 5.0e12, 5.0e12 (assumed to be that for hopping in the easiest direction, so these rates may be tenfold off or more)", "note": "The barrier is under 3 kT from 25 °C in RPBE, and from 250 °C in PBEsol, and from 400 °C in r²SCAN+rVV10. The motion is then no longer by separate hops, and the rate is only a scale.", "r²SCAN+rVV10": "1.7e10, 5.4e10, 2.0e11, 4.0e11", "PBEsol": "6.1e10, 1.5e11, 4.0e11, 7.0e11", "RPBE": "1.9e12, 2.3e12, 2.8e12, 3.2e12", "fastest_over_slowest": "1.1e2, 42, 14, 7.9"}}, "routes_in_r²SCAN+rVV10": {"barrier for hopping, in the easiest direction": "Routes of this height span the whole plane. On the corrected potential one of them has 1 move, of 2.9 Å, and advances by (0.0, 2.9) Å.", "barrier for exchange with a surface atom": "On the corrected potential the Au atom that is pushed out ends 4.0 Å from where the adatom was."}, "sites_and_saddles_in_r²SCAN+rVV10": {"lowest site": {"place": "a fourfold hollow", "nearest_neighbours_A": "4 Au at 2.59", "height_over_the_clean_slab's_outermost_atom_A": 1.36, "most_displaced_atom_of_the_slab": "Au, by 0.22 Å", "adatom's_Bader_charge_e": 1.35, "adatom's_Hirshfeld_moment_muB": 1.49, "cell's_moment_muB": 1.79, "change_in_the_work_function_eV": -0.55, "atoms_around_the_adatom_A": "Ti 0.00 0.00 0.00; Au 1.60 -1.60 -1.28; Au -1.60 -1.59 -1.28; Au 1.59 1.60 -1.28; Au -1.60 1.60 -1.28; Au 0.00 0.00 -3.21"}, "saddle of the hop": {"energy_over_the_lowest_site_eV": 1.076, "place": "a bridge", "nearest_neighbours_A": "2 Au at 2.50", "height_over_the_clean_slab's_outermost_atom_A": 1.75, "most_displaced_atom_of_the_slab": "Au, by 0.29 Å", "adatom's_Bader_charge_e": 1.16, "adatom's_Hirshfeld_moment_muB": 1.99, "cell's_moment_muB": 2.29, "change_in_the_work_function_eV": -0.77, "adatom's_rough_share_of_the_motion_along_the_path": 0.89, "atoms_around_the_adatom_A": "Ti 0.00 0.00 0.00; Au 1.74 0.00 -1.80; Au -1.74 0.00 -1.80; Au 1.44 -2.83 -1.68; Au -1.44 -2.83 -1.68; Au 1.44 2.84 -1.68; Au -1.44 2.84 -1.68; Au 0.00 -1.42 -3.75; Au 0.00 1.42 -3.75"}, "saddle of the exchange": {"energy_over_the_lowest_site_eV": 0.146, "nearest_neighbours_A": "1 Au at 2.52, 2 Au at 2.55, 1 Au at 2.70, 1 Au at 2.88", "height_over_the_clean_slab's_outermost_atom_A": 1.03, "most_displaced_atom_of_the_slab": "Au, by 1.11 Å, with its neighbours 1 Ti at 2.52, 2 Au at 2.66 Å", "adatom's_Bader_charge_e": 1.44, "adatom's_Hirshfeld_moment_muB": 1.19, "cell's_moment_muB": 1.42, "change_in_the_work_function_eV": -0.33, "adatom's_rough_share_of_the_motion_along_the_path": 0.29, "atoms_around_the_adatom_A": "Ti 0.00 0.00 0.00; Au -1.76 -1.76 -0.37; Au 1.93 -1.34 -0.99; Au -1.34 1.93 -0.99; Au 1.78 1.78 -0.96; Au 0.24 0.24 -2.86; Au 0.30 -2.59 -2.99; Au -2.59 0.30 -2.99"}, "end of the exchange": {"nearest_neighbours_A": "1 Au at 2.59, 2 Au at 2.77, 1 Au at 2.79, 2 Au at 2.81, 1 Au at 2.84, 2 Au at 3.06", "height_over_the_clean_slab's_outermost_atom_A": -0.05, "most_displaced_atom_of_the_slab": "Au, by 2.50 Å, with its neighbours 1 Ti at 2.59, 2 Au at 2.72, 1 Au at 2.79 Å", "place": "in the place of the atom that it pushed out", "adatom's_Bader_charge_e": 1.55, "adatom's_Hirshfeld_moment_muB": 1.08, "cell's_moment_muB": 1.41, "change_in_the_work_function_eV": -0.12, "atoms_around_the_adatom_A": "Ti 0.00 0.00 0.00; Au -1.40 -1.40 1.67; Au 2.77 -0.06 0.06; Au -0.06 2.77 0.06; Au 1.37 1.37 -2.01; Au 1.34 -1.50 -1.96; Au -1.50 1.34 -1.96; Au -1.49 -1.49 -1.90; Au -3.06 0.08 0.11; Au 0.08 -3.06 0.11; Au 2.81 2.81 0.05; Au -0.07 -0.07 -4.05; Au -2.95 2.89 0.06; Au 2.89 -2.95 0.06"}}, "clean_surface": {"work_function_eV": {"r²SCAN+rVV10": 5.12, "PBEsol": 5.16, "RPBE": 4.89}, "top_layer's_d_band_centre_from_the_Fermi_level_eV": {"r²SCAN+rVV10": {"Au": -3.55}}}, "free_atom": {"moment_muB": {"r²SCAN+rVV10": 4.0, "PBEsol": 4.0, "RPBE": 3.7}, "note": "Each is that method's lowest state, while the real atom has 2 unpaired electrons (by ASE's table)."}, "notes_on_the_results": {"doubts": ["The search met a structure in which the atom has gone beneath the surface, or displaced or reacted with its atoms, and which is 0.70 eV lower in r²SCAN+rVV10. So any barriers are those of a metastable adatom. In r²SCAN+rVV10 that structure is the exchange's end.", "The methods give the adatom unlike spins at its lowest site, with 1.5 μB in r²SCAN+rVV10, 0.4 μB in PBEsol and 1.0 μB in RPBE."]}, "run_times": ["r²SCAN+rVV10 relaxation of a bulk metal in the DFT code (1 atoms): 8 s on 8 vCPUs (AMD EPYC).", "r²SCAN+rVV10 relaxation of a clean slab (80 atoms): 464 s on 16 vCPUs (AMD EPYC).", "search for sites and paths on the learned potential PET-MAD-S v1.6.0 (81 atoms): 273 s on 8 vCPUs (Intel Xeon).", "r²SCAN+rVV10 single points that steer the search in the DFT code, 4 runs (81 atoms): 14 to 47 s each on one H100.", "search for sites and paths on the learned potential PET-OMat-S v1.0.0, corrected to the DFT points so far, 3 runs (81 atoms): 81 to 262 s each on 8 vCPUs (AMD EPYC, Intel Xeon).", "r²SCAN+rVV10 points that settle a minimum, and its search for lower states, in the DFT code, 2 runs (81 atoms): 50 to 54 s each on one H100.", "r²SCAN+rVV10 points that settle a saddle, and its search for lower states, in the DFT code, 2 runs (81 atoms): 61 to 182 s each on one H100.", "r²SCAN+rVV10 single point of a clean slab, with the search for lower states, in the DFT code (80 atoms): 709 s on 16 vCPUs (Intel Xeon).", "r²SCAN+rVV10 states of a free atom in the DFT code (1 atoms): 146 s on 8 vCPUs (AMD EPYC).", "r²SCAN+rVV10 single points for the adatom's vibrations in the DFT code, 2 runs (81 atoms): 64 to 127 s each on one H100.", "PBEsol relaxation of a bulk metal in the DFT code (1 atoms): 7 s on 8 vCPUs (AMD EPYC).", "PBEsol relaxation of a clean slab, 2 runs (80 atoms): 29 to 380 s each on 16 vCPUs (AMD EPYC, Intel Xeon).", "PBEsol single point of a clean slab, with the search for lower states, in the DFT code (80 atoms): 315 s on 16 vCPUs (Intel Xeon).", "PBEsol states of a free atom in the DFT code (1 atoms): 24 s on 8 vCPUs (AMD EPYC).", "PBEsol points that settle a minimum, and its search for lower states, in the DFT code (81 atoms): 37 s on one H100.", "PBEsol points that settle a saddle, and its search for lower states, in the DFT code, 2 runs (81 atoms): 45 to 52 s each on one H100.", "RPBE relaxation of a bulk metal in the DFT code (1 atoms): 7 s on 8 vCPUs (AMD EPYC).", "RPBE relaxation of a clean slab, 2 runs (80 atoms): 28 to 1,158 s each on 16 vCPUs (AMD EPYC, Intel Xeon).", "RPBE single point of a clean slab, with the search for lower states, in the DFT code (80 atoms): 595 s on 16 vCPUs (Intel Xeon).", "RPBE states of a free atom in the DFT code (1 atoms): 65 s on 8 vCPUs (AMD EPYC).", "RPBE points that settle a minimum, and its search for lower states, in the DFT code (81 atoms): 39 s on one H100.", "RPBE points that settle a saddle, and its search for lower states, in the DFT code, 2 runs (81 atoms): 54 to 58 s each on one H100."]}